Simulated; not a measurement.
{"formula": "In2TeS2", "space_group": "I4_1md", "property": "effective masses", "method": {"name": "r²SCAN+rVV10 without spin–orbit coupling or phonons, as the bare bands' conductivity masses, averaged over each edge's carriers at 300 K", "program": "The DFT code and BoltzTraP2 26.3.1"}, "notes": ["A carrier's mass is the harmonic mean over directions.", "The distance to the next band is the least at one k-point, among the states within 0.1 eV of the edge.", "Spin–orbit coupling on its heavy atoms can change the masses markedly.", "Coordinates of k are in the reciprocal axes of the conventional cell.", "The remaining notes are on the crystal's structure and ground state.", "The gap in r²SCAN+rVV10 is typically 20 to 30% too narrow, by our tests."], "caution": "Some of these results are doubtful; see the notes after them.", "structure": {"cell": {"a": 7.529, "c": 10.933}, "sites": [["In", "8b", 0, 0.2285, 0], ["Te", "4a", 0, 0, 0.5844], ["S", "8b", 0, 0.2554, 0.2255]], "relaxed_in": "r²SCAN+rVV10", "starting_structure": "a calculated one, made by putting other elements into a structure from the Materials Project or the Crystallography Open Database and relaxing it with the learned potential PET-OMat"}, "values": {"electron_mass_mₑ": 0.25, "electron_masses_by_direction_mₑ": {"in the ab plane": 0.25, "along c": 0.25}, "electron_density_of_states_mass_mₑ": 0.24, "effective_density_of_conduction_states_at_300_K_per_cm3": 2.9e+18, "conduction_bottom_at": "Γ", "distance_to_the_next_conduction_band_eV": 0.55, "hole_mass_mₑ": 3.7, "hole_masses_by_direction_mₑ": {"in the ab plane": 3.5, "along c": 4.3}, "hole_density_of_states_mass_mₑ": 8.9, "effective_density_of_valence_states_at_300_K_per_cm3": 6.6e+20, "valence_top_at": "near k = (0.36, 0.31, 0)", "distance_to_the_next_valence_band_eV": 0.0}, "ground_state": {"method": "r²SCAN+rVV10", "program": "dft", "energy_above_hull_meV_per_atom": 34, "magnetic_order": "none"}, "notes_on_the_results": {"notes": ["With spin–orbit coupling the valence top is at Γ, so the holes' masses may differ from these."], "on_the_method": {"known_error": "We have no test on bands as narrow as its holes', whose masses depend strongly on the functional, and whose real carriers often hop as small polarons, while in our tests the electrons' masses of 12 semiconductors were 8% off HSE06's."}}, "run_times": {"this_property": ["r²SCAN+rVV10 single point with band energies, 2 runs (10 atoms, 3×3×3 k-mesh): 11 s (bands at 1 k-point) and 12 s (bands at 27 k-points) on 4 vCPUs (AMD EPYC).", "r²SCAN+rVV10 single point with band energies, 5 runs (10 atoms, 3×3×3 k-mesh): from 12 s (bands at 111 k-points) to 50 s (bands at 320 k-points) on 16 vCPUs, summing to 2.1 min.", "BoltzTraP2, band interpolation and Boltzmann transport (10 atoms, 3 bands, 452 irreducible k-points): 13 s on 4 vCPUs (AMD EPYC).", "Together these used 37 vCPU-minutes."]}}